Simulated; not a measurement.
{"formula": "AuAlSn", "space_group": "P4/nmm", "property": "Mössbauer parameters", "of": {"nucleus": "197Au"}, "method": {"name": "r²SCAN", "program": "dft", "known_error": "Those of linear gold(I) were 11 to 38% too small, and those of square-planar gold(III) up to 1.9 mm/s off, most of all where the measured one is near zero."}, "notes": ["Spin–orbit coupling is left out, which can move the gradients at and beside Au and Sn. In our tests it moved some heavy elements' by next to nothing, and Bi's in Bi₂Se₃ by over half.", "The line was fitted to shifts from −1.47 to +2.45 mm/s, so one outside that range may be further off.", "The remaining notes are on the crystal's structure and ground state.", "r²SCAN puts grey tin, the reference for Sn, about 0.1 eV per atom too far below white tin, the metal (against the real difference in Mehl et al., arXiv:2010.07168). So a metal's formation energy can be about 0.1 eV too high for each Sn atom, as our fit to measured intermetallics also finds, with a wide scatter. That changes its energy above the hull only where elemental Sn is a competing phase."], "values": {"sites": {"Au": {"isomer_shift_mm_per_s": null, "quadrupole_splitting_mm_per_s": 0.39, "Vzz_1e21_V_per_m2": 3.69, "asymmetry": 0, "Vzz_axis": "along c"}}}, "structure": {"origin_choice": 2, "cell": {"a": 4.513, "c": 6.317}, "sites": [["Au", "2c", 0.25, 0.25, 0.2065], ["Al", "2a", 0.75, 0.25, 0], ["Sn", "2b", 0.75, 0.25, 0.5]], "relaxed_in": "r²SCAN", "starting_structure": "a calculated one from the Alexandria database"}, "ground_state": {"method": "r²SCAN", "program": "dft", "energy_above_hull_meV_per_atom": 56, "magnetic_order": "none"}, "notes_on_the_results": {"notes": ["The parameters are for atoms at rest. Velocities are for the γ ray of 77.3 keV. The splitting has the sign of eQVzz, for the ground level's tabulated quadrupole moment Q of +547 mb (Stone, IAEA, INDC(NDS)-0833, 2021).", "At Au the isomer shift comes out as +4.71 mm/s.", "By Löwdin's projections in the DFT code, Au's d orbitals hold 9.54 electrons, and dxy + dx²−y² − (dxz + dyz)/2 − dz² is −0.01, with z along the axis of Vzz. These counts move charge from anions to cations, so they compare only between sites with like neighbours, and to about 0.03 electron. A positive imbalance makes Vzz more positive, but uneven p orbitals, which aren't counted, often outweigh it.", "The isomer shift is against a source in Pt, from the density at the nucleus by a straight line that is fitted to the measured shifts of 12 sites. It misses those by nearly a fifth of their range, so the shift isn't given as a value."]}, "run_times": {"this_property": ["r²SCAN single point with electric field gradients (6 atoms, 2,916 k-points): 51 s on 4 vCPUs (Intel Xeon).", "r²SCAN single point with electric field gradients on a coarser k-mesh as a check (6 atoms, 1,372 k-points): 15 s on 4 vCPUs (Intel Xeon).", "r²SCAN single point (6 atoms, 640 k-points): 10 s on 4 vCPUs (AMD EPYC).", "Together these used 5.1 vCPU-minutes."]}}